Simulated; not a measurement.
{"formula": "Rb3Na(TeO3)2", "space_group": "P-3m1", "property": "refractive index and optical absorption", "method": {"name": "r²SCAN by independent particles, moved to HSE06's gap, without excitons, local fields, phonons or spin–orbit coupling", "program": "dft", "known_error": "In our tests on 54 crystals with direct gaps over 1.2 eV, it missed the refractive index measured below the gap by 3% on average, while Abbe numbers were about a quarter too high, and absorption near the edge was often only half the measured."}, "notes": ["Local fields, which are strong in a molecule or a molecular ion, would lower the index most along its bonds, and can halve the birefringence. If p, d or f levels of Te form a band edge, spin–orbit coupling mixes them, which can brighten a weak or forbidden transition, though not one that parity forbids, and can shrink the spread between polarisations.", "Coordinates of k are in the reciprocal axes of the conventional cell.", "The remaining notes are on the crystal's structure and ground state.", "The gap in r²SCAN is typically 20 to 30% too narrow, by our tests."], "structure": {"cell": {"a": 6.237, "c": 7.412}, "sites": [["Rb", "1a", 0, 0, 0], ["Rb", "2d", "1/3", "2/3", 0.3591], ["Na", "1b", 0, 0, 0.5], ["Te", "2d", "1/3", "2/3", 0.8223], ["O", "6i", 0.1801, 0.8199, 0.7091]], "relaxed_in": "r²SCAN", "starting_structure": "a calculated one from the Alexandria database"}, "values": {"refractive_index_at_long_wavelengths": 1.73, "electronic_permittivity": 2.99, "refractive_index_at_589_nm": 1.77, "refractive_index_at_589_nm_by_polarisation": {"across c": 1.8, "along c": 1.7}, "birefringence_at_long_wavelengths": 0.092, "birefringence_at_589_nm": 0.106, "abbe_number": 27, "onset_of_direct_absorption_at_1_per_μm_eV": 4.71, "onset_above_band_gap_eV": 0.18, "onset_of_direct_absorption_at_10_per_μm_eV": 4.81, "direct_absorption_at_589_nm_per_μm": 0, "efficiency_of_an_ideal_solar_cell_0.5_μm_thick_by_direct_absorption_percent": 0.0}, "ground_state": {"method": "r²SCAN", "program": "dft", "energy_above_hull_meV_per_atom": 18, "magnetic_order": "none"}, "notes_on_the_results": {"notes": ["Every transition is moved up by 0.83 eV, which makes the least direct gap 4.71 eV, as in HSE06. The band gap in HSE06 is 4.53 eV, and without phonons nothing is absorbed between the two.", "The transition across r²SCAN's least direct gap, at a point near k = (0.31, 0.31, 0), is weak: its Kane energy 2|p|²/m is 0.43 eV, as a mean over polarisations (0.65 across c and 0.00 along c). The first transition at that point whose mean Kane energy is 1 eV or more lies 1.41 eV higher. But absorption is strong just above that gap, so the transition across the least direct gap doesn't describe the edge.", "Some polarisation reaches 1 per μm at 4.71 eV, and at 4.80 eV all of them do, a spread of 0.08 eV. By axis, it is first reached at 4.71 eV across c and 4.80 eV along c.", "Up to 12 eV, the mean ε₂, smoothed by 0.1 eV, has 5 peaks, of which the lowest in energy and the most prominent are 3.0 at 5.2 eV, 2.7 at 7.4 eV, 3.6 at 8.4 eV and 2.8 at 10.7 eV.", "The onsets share the error of HSE06's gap. In our tests on crystals other than halides to which it gave 4 to 6 eV, HSE06 missed 14 measured band gaps by 0.4 eV on average, nearly always too narrow, and 28 edges of absorption by as much, either way."]}, "run_times": {"this_property": ["HSE06 single point with band energies (12 atoms, 18 k-points, bands at 4 k-points): 15 s on 16 vCPUs (Intel Xeon).", "r²SCAN single point with independent-particle optics (12 atoms, 100 k-points, 100 bands, k·p interpolation between the k-points): 33 s on 4 vCPUs (Intel Xeon).", "r²SCAN single point with independent-particle optics (12 atoms, 100 k-points, 1 k-point for the optics, 26 empty bands): 12 s on 4 vCPUs (Intel Xeon).", "Together these used 7.0 vCPU-minutes."]}}